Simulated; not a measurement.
{"formula": "Ag5BiO4", "space_group": "P2_1/c", "property": "Bader charges", "method": {"name": "r²SCAN, with Bader's analysis of the density", "program": "our DFT code", "known_error": "In our tests on over 100 crystals, our DFT code's and VASP's mean charges of an element differed by 0.01 e in the median, and by about 0.3 e at most, in perchlorates, where our DFT code's match a calculation with all the electrons."}, "notes": ["Sites are numbered by element in the order of the structure's list, and are given only where an element's atoms differ by 0.05 e or more.", "A Bader charge is not an oxidation state: in a salt it's usually smaller, and in an alloy it also counts how the atoms share the space.", "Our own script averages the atoms' charges, and gives any maximum of the density on a bond between two like atoms of a non-metal or metalloid to those atoms.", "The values leave out spin–orbit coupling.", "The remaining notes are on the crystal's structure and ground state.", "r²SCAN puts Cu's and Ag's filled d levels too high, so such a compound's gap is typically 0.8 to 1.5 eV too narrow, and can close."], "values": {"mean_charges_e": {"Ag": 0.5, "Bi": 1.88, "O": -1.1}, "charges_of_unlike_sites_e": {"Ag1": 0.49, "Ag2": 0.49, "Ag3": 0.56, "Ag4": 0.48, "Ag5": 0.48, "Ag6": 0.49, "O1": -1.09, "O2": -1.07, "O3": -1.13, "O4": -1.1}, "mean_basin_volumes_Å3": {"Ag": 19.6, "Bi": 18.4, "O": 12.1}}, "structure": {"cell": {"a": 5.902, "b": 8.885, "c": 13.746, "beta": 113.9}, "sites": [["Ag", "2a", 0, 0, 0], ["Ag", "2d", 0.5, 0, 0.5], ["Ag", "4e", 0.1121, 0.1409, 0.6472], ["Ag", "4e", 0.1156, 0.2305, 0.3751], ["Ag", "4e", 0.209, 0.5085, 0.7451], ["Ag", "4e", 0.3743, 0.7278, 0.1224], ["Bi", "4e", 0.4161, 0.6202, 0.3769], ["O", "4e", 0.0535, 0.6339, 0.3795], ["O", "4e", 0.1952, 0.593, 0.1943], ["O", "4e", 0.4314, 0.1377, 0.9422], ["O", "4e", 0.4667, 0.6379, 0.8704]], "relaxed_in": "r²SCAN", "starting_structure": "a measured one from the Crystallography Open Database"}, "ground_state": {"method": "r²SCAN", "program": "our DFT code", "energy_above_hull_meV_per_atom": 0, "magnetic_order": "none"}, "run_times": {"this_property": ["Our DFT code, r²SCAN single point with Bader charges (40 atoms, 60 k-points): 41 s on 16 vCPUs (AMD EPYC)."]}}